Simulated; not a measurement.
{"formula": "BaSr2Ag2", "space_group": "P2_1/m", "property": "Bader charges", "method": {"name": "r²SCAN, with Bader's analysis of the density", "program": "our DFT code", "known_error": "In our tests on over 100 crystals, our DFT code's and VASP's mean charges of an element differed by 0.01 e in the median, and by about 0.3 e at most, in perchlorates, where our DFT code's match a calculation with all the electrons."}, "notes": ["Sites are numbered by element in the order of the structure's list, and are given only where an element's atoms differ by 0.05 e or more.", "A Bader charge is not an oxidation state: in a salt it's usually smaller, and in an alloy it also counts how the atoms share the space.", "Our own script averages the atoms' charges, and gives any maximum of the density on a bond between two like atoms of a non-metal or metalloid to those atoms.", "Electrons between the atoms, as in an electride, count as an atom's unless the density has a maximum there."], "values": {"mean_charges_e": {"Ba": 0.99, "Sr": 1.17, "Ag": -1.66}, "charges_of_unlike_sites_e": {"Ag1": -1.95, "Ag2": -1.37}, "mean_basin_volumes_Å3": {"Ba": 37.1, "Sr": 28.0, "Ag": 50.1}}, "structure": {"cell": {"a": 6.275, "b": 5.053, "c": 12.338, "beta": 98.58}, "sites": [["Ba", "2e", 0.0866, 0.25, 0.2829], ["Sr", "2e", 0.2537, 0.25, 0.9661], ["Sr", "2e", 0.3969, 0.25, 0.6198], ["Ag", "2e", 0.7218, 0.25, 0.8646], ["Ag", "2e", 0.8792, 0.25, 0.5182]], "relaxed_in": "r²SCAN", "starting_structure": "a calculated one from the Alexandria database"}, "ground_state": {"method": "r²SCAN", "program": "our DFT code", "energy_above_hull_meV_per_atom": 43, "magnetic_order": "none"}, "notes_on_the_results": {"notes": ["The remaining notes are on the crystal's structure and ground state.", "Another structure of this formula, one from Alexandria in space group P4/mbm, lies 13 meV per atom below the crystal."]}, "run_times": {"this_property": ["Our DFT code, r²SCAN single point with Bader charges (10 atoms, 224 k-points): 17 s on 16 vCPUs (Intel Xeon)."]}}